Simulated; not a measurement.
{"formula": "ZnCr2S4", "space_group": "Fd-3m", "property": "a calculation that gave no result", "of": "the optical frequencies, with the atoms that move in each", "method": {"name": "lattice dynamics at Γ, starting from the crystal as relaxed in OFR2", "program": "VASP 6.6.1", "in_general": "The harmonic frequencies at the zone centre of the primitive cell are calculated in the ground state's own method and magnetic order, for a metal or an insulator. They leave out the longitudinal shift, anharmonicity and the rest of the zone, so they can't show that a crystal is stable. Against 15 or more crystals' measurements, r²SCAN's and HSE06's highest frequency was typically 2 or 3% off, more if soft. Our DFT code gives the force constants, or VASP the forces on displaced atoms, from which our own scripts take them. The scripts impose the crystal's symmetry and the acoustic sum rule, and find the modes."}, "notes": ["Its times may leave out other runs that it had begun."], "structure": {"origin_choice": 2, "cell": {"a": 9.912}, "sites": [["Zn", "8a", 0.125, 0.125, 0.125], ["Cr", "16d", 0.5, 0.5, 0.5], ["S", "32e", 0.2595, 0.2595, 0.2595]], "relaxed_in": "OFR2", "starting_structure": "a measured one from the Crystallography Open Database"}, "notes_on_the_results": {"notes": ["The electrons did not reach self-consistency in VASP."]}, "run_times": {"this_calculation": ["VASP, OFR2 forces in one displaced cell for Γ phonons (28 atoms, 64 k-points, spin-polarised): 63 min on 16 vCPUs (AMD EPYC).", "VASP, OFR2 forces in one displaced cell for Γ phonons, with its SCF unconverged (28 atoms, 64 k-points, spin-polarised): 63 min on 16 vCPUs (Intel Xeon).", "Together these used 34 vCPU-hours."]}}